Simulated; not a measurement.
{"formula": "SbI5F6", "space_group": "P-1", "property": "relaxed structure and formation energy", "method": {"name": "r²SCAN+rVV10", "program": "dft", "known_error": "On crystals of molecules or chains in our tests, it missed measured formation enthalpies by 0.07 eV per atom and volumes by 3% on average; but in 131 F-rich crystals, r²SCAN+rVV10, mostly without a U, made every volume smaller than the measured one, by 6% on average. Its competing phases and elements may have used any of our builds. Put on one zero, their energies agreed within 0.13 meV per atom in nine of ten, but about one magnetic run in fifty ended in another state."}, "notes": ["The values with spin–orbit coupling rest on a further run, with no atom moved. All the others leave it out.", "The hull is built from a list of measured and predicted phases of these elements, in the same method. Most of those were relaxed by a learned potential and then loosely by DFT, which in a few left the potential's cell as it was.", "The cohesive energy is relative to free atoms, and not to free molecules.", "A label such as Sb1 counts that element's sites, in the structure's order.", "The formation energy is relative to rhombohedral Sb, solid I₂ and F₂ molecules."], "caution": "Some of these results are doubtful; see the notes after them.", "values": {"formation_energy_eV_per_atom": -1.445, "energy_above_hull_meV_per_atom": 0, "cohesive_energy_eV_per_atom": 2.73, "band_gap_eV": 1.18, "gap_is_direct": false, "least_direct_gap_eV": 1.19, "density_g_per_cm3": 4.68, "volume_Å3_per_atom": 25.74, "magnetic_order": "none", "formation_energy_with_spin_orbit_eV_per_atom": -1.444, "band_gap_with_spin_orbit_eV": 1.14, "least_direct_gap_with_spin_orbit_eV": 1.14, "dimensions_of_bonding": 0, "is_polar": false, "nearest_neighbours_Å": {"Sb–F": 1.88, "I–I": 2.68}, "neighbours": {"Sb1 and Sb2": "6 F at 1.88 to 1.91 Å [SbF₆ octahedron]", "I1, I5 and I7": "2 I at 2.77 to 3.08 Å (166 to 180° apart)", "I2, I6 and I8": "2 I at 2.68 to 2.94 Å (92 to 94° apart)", "I3": "2 I at 2.71 and 3.08 Å (113° apart)", "I4": "1 I at 2.68 Å", "F1, F2, F3, F4, F5, F6, F7, F8 and F9": "1 Sb at 1.88 to 1.91 Å"}, "lowest_mixture_of_other_formulas": [{"formula": "SbI2F6", "space_group": "P-1", "share_of_atoms": 0.75, "formation_energy_eV_per_atom": -1.913, "structure_is_from": "the Materials Project"}, {"formula": "I2", "share_of_atoms": 0.25}], "energy_above_that_mixture_meV_per_atom": -10}, "measured": ["Measured at an unlisted temperature: a = 8.295 Å, b = 8.390 Å, c = 15.610 Å, α = 98.51°, β = 94.94° and γ = 110.02° (Passmore et al., Canadian Journal of Chemistry 57, 968, 1979; COD 1538460). The relaxed volume is 7.2% smaller. In the measured cell, the relaxed fractional coordinates put every atom within 0.24 Å of its measured place. One I atom's nearest I in the measured crystal lies at 2.70 Å, and in the relaxed one those two lie 2.77 Å apart. One Sb atom's 6 nearest F in the measured crystal lie at a mean of 1.86 Å, and in the relaxed one the same atoms lie at a mean of 1.90 Å. Either the calculation or the measurement may be at fault, since published coordinates are often much less sure than the cell.", "Measured: volume 27.74 Å³/atom (diffraction)."], "structure": {"cell": {"a": 8.025, "b": 8.223, "c": 15.298, "alpha": 97.78, "beta": 96.27, "gamma": 110.01}, "sites": [["Sb", "1a", 0, 0, 0], ["Sb", "2i", 0.4834, 0.1325, 0.3461], ["I", "1b", 0, 0, 0.5], ["I", "2i", 0.0347, 0.3135, 0.2632], ["I", "2i", 0.1516, 0.2638, 0.7616], ["I", "2i", 0.1666, 0.5377, 0.4196], ["I", "2i", 0.2446, 0.5738, 0.1644], ["I", "2i", 0.3038, 0.2851, 0.6115], ["I", "2i", 0.3387, 0.5893, 0.9107], ["I", "2i", 0.4555, 0.8281, 0.0707], ["F", "2i", 0.0146, 0.1762, 0.9293], ["F", "2i", 0.1037, 0.889, 0.9152], ["F", "2i", 0.2308, 0.1367, 0.0647], ["F", "2i", 0.2541, 0.0258, 0.2746], ["F", "2i", 0.2814, 0.7586, 0.5835], ["F", "2i", 0.3975, 0.2563, 0.4345], ["F", "2i", 0.4149, 0.9806, 0.7382], ["F", "2i", 0.4333, 0.9428, 0.4077], ["F", "2i", 0.4694, 0.6735, 0.7136]], "relaxed_in": "r²SCAN+rVV10", "before_relaxation": {"source": "a measured one from the Crystallography Open Database", "space_group": "P-1", "cell": {"a": 8.295, "b": 8.39, "c": 15.61, "alpha": 98.51, "beta": 94.94, "gamma": 110.02}, "sites": [["Sb", "1a", 0, 0, 0], ["Sb", "2i", 0.4854, 0.1427, 0.3426], ["I", "1b", 0, 0, 0.5], ["I", "2i", 0.0336, 0.3289, 0.2639], ["I", "2i", 0.1532, 0.2412, 0.7574], ["I", "2i", 0.167, 0.5432, 0.4174], ["I", "2i", 0.2419, 0.5745, 0.1658], ["I", "2i", 0.2924, 0.2746, 0.6094], ["I", "2i", 0.3477, 0.6024, 0.9162], ["I", "2i", 0.4535, 0.8221, 0.072], ["F", "2i", 0.0193, 0.1694, 0.9298], ["F", "2i", 0.0914, 0.8808, 0.9177], ["F", "2i", 0.2218, 0.1279, 0.0591], ["F", "2i", 0.2613, 0.0473, 0.2795], ["F", "2i", 0.2915, 0.7676, 0.5945], ["F", "2i", 0.4055, 0.2525, 0.4316], ["F", "2i", 0.4312, 0.9658, 0.7436], ["F", "2i", 0.4338, 0.9492, 0.3974], ["F", "2i", 0.4702, 0.6661, 0.709]]}}, "notes_on_the_results": {"notes": ["DFT reaches this structure both by itself and after a learned potential has taken the relaxation's first steps. No distortion of lower symmetry was looked for, except any that an order of spins or orbitals brings, so the crystal may be unstable against one.", "Its volume ends 7% smaller than in the measured structure from which it began. The calculation leaves out thermal and zero-point expansion.", "The strongest bonds, judged by their lengths, form separate I₁₅ and SbF₆ groups, and the shortest contact between those is I–F at 2.75 Å.", "Another structure of this formula, one built by analogy with a form of AsI₅F₆, in space group C2/c, made of separate I₅ and SbF₆ groups, lies 5 meV per atom above the crystal, which counts as a tie, and its volume is about 2% larger.", "The relaxed crystal is itself among the listed phases, one from the Materials Project, and the Materials Project or the COD lists a sample in its space group.", "No moments survive from a start with parallel spins.", "The band gap is indirect, from the zone-boundary point k = (0.5, −0.5, 0) to Γ. The least direct gap lies at a point near k = (0.42, −0.47, 0.14). Here k is in the reciprocal axes of the conventional cell.", "In our tests on crystals of molecules, so narrow a gap in r²SCAN+rVV10 was typically 25 to 40% narrower than HSE06's, which may itself be too narrow."]}, "run_times": {"relaxation_and_ground_state": ["The learned potential PET-MAD, first guess at the structure, which DFT may not use (36 atoms): 12 s on 4 vCPUs (Intel Xeon).", "r²SCAN+rVV10 single point, 2 runs (36 atoms, spin-polarised): 28 s (18 k-points) and 37 s (12 k-points) on 16 vCPUs (Intel Xeon).", "r²SCAN+rVV10 single point (36 atoms, 12 k-points): 21 s on 4 vCPUs (AMD EPYC 9R45).", "r²SCAN+rVV10 relaxation, 2 runs (36 atoms): 4 s (40 k-points, 2 steps) and 7 s (18 k-points, 12 steps) on one H100 GPU.", "r²SCAN+rVV10 relaxation (36 atoms, 8 k-points, 7 steps): 69 s on 4 vCPUs (Intel Xeon 6975P-C).", "r²SCAN+rVV10 single point with band energies, 2 runs (36 atoms, 18 k-points): 36 s (bands at 46 k-points) and 79 s (bands at 95 k-points) on 16 vCPUs (Intel Xeon).", "r²SCAN+rVV10 single point with band energies (36 atoms, 18 k-points, bands at 45 k-points): 4 s on one H100 GPU.", "r²SCAN+rVV10+SOC single point with band energies (36 atoms, 12 k-points, bands at 15 k-points): 64 s on 16 vCPUs (Intel Xeon).", "Together these used 72 vCPU-minutes and 15 s of an H100."]}}